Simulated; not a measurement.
{"formula": "K2HgZn2Se4", "space_group": "C2/m", "property": "effective masses", "method": {"name": "r²SCAN+rVV10 without spin–orbit coupling or phonons, as the bare bands' conductivity masses, averaged over each edge's carriers at 300 K", "program": "The DFT code and BoltzTraP2 26.3.1", "known_error": "In our tests against HSE06 with spin–orbit coupling, r²SCAN's mean masses were 8% off for the electrons of 12 semiconductors and 13% off for the holes of nine, which were mostly too light."}, "notes": ["A carrier's mass is the harmonic mean over directions.", "The distance to the next band is the least at one k-point, among the states within 0.1 eV of the edge.", "Coordinates of k are in the reciprocal axes of the conventional cell.", "The remaining notes are on the crystal's structure and ground state.", "Without spin–orbit coupling, a narrow gap in r²SCAN+rVV10 of a compound of Sb, Te, Hg or Tl can be too wide as well as too narrow."], "values": {"electron_mass_mₑ": 0.84, "electron_masses_by_direction_mₑ": {"along b": 0.48, "along c": 0.72, "normal to the bc plane": 11}, "electron_density_of_states_mass_mₑ": 2.3, "effective_density_of_conduction_states_at_300_K_per_cm3": 8.6e+19, "conduction_bottom_at": "zone-boundary point k = (0.5, 0.5, 0)", "distance_to_the_next_conduction_band_eV": 1.09, "hole_mass_mₑ": 0.76, "hole_masses_by_direction_mₑ": {"along b": 0.39, "along c": 0.79, "normal to the bc plane": 14}, "hole_density_of_states_mass_mₑ": 2.2, "effective_density_of_valence_states_at_300_K_per_cm3": 8.4e+19, "valence_top_at": "Γ", "distance_to_the_next_valence_band_eV": 0.8}, "structure": {"cell": {"a": 16.359, "b": 4.006, "c": 7.533, "beta": 109.68}, "sites": [["K", "4i", 0.1241, 0, 0.5299], ["Hg", "2a", 0, 0, 0], ["Zn", "4i", 0.3252, 0, 0.0105], ["Se", "4i", 0.2187, 0, 0.1948], ["Se", "4i", 0.4732, 0, 0.2277]], "relaxed_in": "r²SCAN+rVV10", "starting_structure": "a calculated one from the Alexandria database"}, "ground_state": {"method": "r²SCAN+rVV10", "program": "dft", "energy_above_hull_meV_per_atom": 31, "magnetic_order": "none"}, "notes_on_the_results": {"notes": ["The conduction band comes within 0.02 eV of its bottom at Γ too."]}, "run_times": {"this_property": ["r²SCAN+rVV10 single point with band energies, 5 runs (9 atoms, 48 k-points): from 8 s (bands at 69 k-points) to 32 s (bands at 320 k-points) on 16 vCPUs, summing to 1.8 min.", "r²SCAN+rVV10 single point with band energies (9 atoms, 48 k-points, bands at 1 k-point): 11 s on 4 vCPUs (Intel Xeon).", "BoltzTraP2, band interpolation and Boltzmann transport (9 atoms, 2 bands, 584 irreducible k-points): 5 s on 4 vCPUs (AMD EPYC).", "Together these used 30 vCPU-minutes."]}}